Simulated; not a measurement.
{"formula": "Ba2TaVS6", "space_group": "C2/m", "property": "effective masses", "method": {"name": "r²SCAN without spin–orbit coupling or phonons, as the bare bands' conductivity masses, averaged over each edge's carriers at 300 K", "program": "The DFT code and BoltzTraP2 26.3.1", "known_error": "We have no test on magnets, whose masses depend strongly on the functional."}, "notes": ["A carrier's mass is the harmonic mean over directions.", "The distance to the next band is the least at one k-point, among the states within 0.1 eV of the edge.", "The moments are held in their order, which a real crystal may have lost at 300 K. Another order, even of nearly the same energy, can halve or double a heavy mass.", "The remaining notes are on the crystal's structure and ground state.", "r²SCAN can choose the wrong magnetic order, or give one to a crystal that really has none."], "caution": "Some of these results are doubtful; see the notes after them.", "values": {"electron_mass_mₑ": 1.0, "electron_masses_by_direction_mₑ": {"along b": 0.44, "at 4° from a": 1.7, "at 4° from the normal to the ab plane": 13}, "electron_density_of_states_mass_mₑ": 1.9, "effective_density_of_conduction_states_at_300_K_per_cm3": 6.6e+19, "distance_to_the_next_conduction_band_of_its_spin_eV": 0.19, "hole_mass_mₑ": 2.0, "hole_masses_by_direction_mₑ": {"along b": 1.7, "at 14° from the normal to the bc plane": 1.9, "at 14° from c": 2.7}, "hole_density_of_states_mass_mₑ": 1.8, "effective_density_of_valence_states_at_300_K_per_cm3": 5.8e+19, "distance_to_the_next_valence_band_of_its_spin_eV": 0.04}, "structure": {"cell": {"a": 11.902, "b": 6.807, "c": 12.315, "beta": 112}, "sites": [["Ba", "4i", 0.1282, 0, 0.3698], ["Ba", "4i", 0.2869, 0, 0.8753], ["Ta", "2a", 0, 0, 0], ["Ta", "2d", 0, 0.5, 0.5], ["V", "4i", 0.425, 0, 0.2448], ["S", "4i", 0.2186, 0, 0.0991], ["S", "4i", 0.3664, 0, 0.6087], ["S", "8j", 0.016, 0.2507, 0.8654], ["S", "8j", 0.1224, 0.2537, 0.6397]], "relaxed_in": "r²SCAN", "starting_structure": "a calculated one from the Alexandria database"}, "ground_state": {"method": "r²SCAN", "program": "dft", "energy_above_hull_meV_per_atom": 25, "magnetic_order": "antiferromagnetic", "kind_of_order_is_decided_in_this_method": false}, "notes_on_the_results": {"notes": ["The gap of these bands, 0.21 eV, is well under HSE06's, 1.31, but HSE06 can overstate the gaps of such compounds, so either may be the nearer.", "The real crystal may be a metal, without these band edges.", "The magnetic cell is twice as large as the crystal's primitive cell. That folds the bands, so the next band can be the same one, brought from another wavevector.", "The remaining notes are on the crystal's structure and ground state.", "The crystal's relaxation began in space group R-3m with 20 atoms in the primitive cell, and didn't keep that symmetry.", "The magnetic order is undecided, since the states that were compared may fill their orbitals differently.", "The ground state's band edges weren't searched for again with spin–orbit coupling, so its gap with that may be too wide.", "Calculated moments can open a gap as narrow as this crystal's in one that is really a metal, as r²SCAN's do in TaSe₂, though a real gap may also be wider."]}, "run_times": {"this_property": ["r²SCAN single point with band energies, 8 runs (40 atoms, 48 k-points, spin-polarised): from 64 s (bands at 20 k-points) to 4.0 min (bands at 160 k-points) on 16 vCPUs (AMD EPYC), summing to 26 min.", "BoltzTraP2, band interpolation and Boltzmann transport (40 atoms, 18 bands, 636 irreducible k-points): 12 s on 4 vCPUs (AMD EPYC).", "Together these used 6.9 vCPU-hours."]}}